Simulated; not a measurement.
{"formula": "YPd8Zn2", "space_group": "C2/m", "property": "orbital make-up of the electronic states", "method": {"name": "r²SCAN, with Löwdin's projections of the states", "program": "our DFT code", "known_error": "In our tests on 61 crystals, our DFT code and VASP agreed within 0.05 eV on a centre and 1 point on a share nine times in ten, but another choice of orbitals often changes a share by 10 to 60% of itself, and typically moves a centre by 0.1 eV, or by 0.3 for an early metal's d and 0.7 for a metal's p."}, "notes": ["Our DFT code projects the states on free atoms' orbitals, made orthogonal by Löwdin's method, and our own script averages over energy, so counts and shares are approximate.", "A shell's centre is the mean energy of the middle 80% of its filled states, over all its element's atoms, and its marks are the means around their 10% and 90% points. Its count includes its share of the bonds, so a formally empty shell has one too.", "In our tests against measurement (in arXiv:1505.05245 and arXiv:2007.11150), r²SCAN put the d states of Zn and Cd 1.6 to 3.2 eV too high.", "Energies are from the Fermi level, and states are counted down to −12 eV, or −17 for Y 4d and Zn 3d. A shell may have gaps between its marks, so its centre is a mean and needn't be a level. Weight in a distant band can pull a mark far out, and the centre too.", "Densities of states are of both spins, and are converged to about 5%, except beside narrow peaks and in dips. Those at the Fermi level are averaged over about 0.1 eV, so beside a steep edge they take in its tail.", "The d shell of Y is wide enough to take in part of the neighbours' states, so its weight in the filled states and at the Fermi level can be too high."], "caution": "Some of these results are doubtful; see the notes after them.", "values": {"filled_shells": {"Y 4d": {"electrons_per_atom": 1.9, "centre_eV": -3.12, "lower_mark_eV": -4.7, "upper_mark_eV": -1.0}, "Pd 4d": {"electrons_per_atom": 9.4, "centre_eV": -2.71, "lower_mark_eV": -4.4, "upper_mark_eV": -1.0}, "Zn 3d": {"electrons_per_atom": 10.0, "centre_eV": -7.18, "lower_mark_eV": -7.3, "upper_mark_eV": -6.6}}, "states_at_the_fermi_level_per_eV_per_atom": 0.31, "mean_states_per_eV_per_atom_in_ranges_from_the_fermi_level": {"−1.5 to 0 eV": 1.06, "−0.3 to 0 eV": 0.3, "0 to 0.3 eV": 0.37, "0 to 1.5 eV": 0.37}, "shares_at_the_fermi_level_percent": {"Pd 4d": 52, "Y 4d": 7, "the rest": 42}, "states_at_the_fermi_level_per_eV_per_atom_of_its_element": {"Y 4d": 0.22, "Pd 4d": 0.22, "Zn 3d": 0.005}}, "structure": {"cell": {"a": 13.923, "b": 4.078, "c": 6.328, "beta": 108.05}, "sites": [["Y", "2a", 0, 0, 0], ["Pd", "4i", 0.1023, 0, 0.4753], ["Pd", "4i", 0.1838, 0, 0.9265], ["Pd", "4i", 0.3506, 0, 0.784], ["Pd", "4i", 0.4549, 0, 0.278], ["Zn", "4i", 0.276, 0, 0.3482]], "relaxed_in": "r²SCAN", "starting_structure": "a calculated one from the Alexandria database"}, "ground_state": {"method": "r²SCAN", "program": "our DFT code", "energy_above_hull_meV_per_atom": 53, "magnetic_order": "none"}, "notes_on_the_results": {"notes": ["Within 1.5 eV of the Fermi level the density of states, per eV and atom and averaged over about 0.1 eV, is highest (1.75) at the lower end of that range. Within 1.5 eV of the Fermi level it is lowest (0.27) at −0.10 eV.", "The rest of the states lies in shells that aren't named, such as most elements' outer s, or in no orbital, as between the atoms. At the Fermi level it is so large that the named shells are a poor description. Most metals' empty p shells aren't projected on, so their neighbours' counts and shares take in part of that weight."]}, "run_times": {"this_property": ["Our DFT code, r²SCAN single point with density of states (11 atoms, 486 k-points, 3,179-point k-mesh for the density of states): 55 s on 16 vCPUs (AMD EPYC)."]}}